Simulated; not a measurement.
{"formula": "KCaBiCl6", "space_group": "P-31c", "property": "orbital make-up of the electronic states", "method": {"name": "r²SCAN+rVV10, with Löwdin's projections of the states", "program": "our DFT code", "known_error": "In our tests on 61 crystals, our DFT code and VASP agreed within 0.05 eV on a centre and 1 point on a share nine times in ten, but another choice of orbitals often changes a share by 10 to 60% of itself, and typically moves a centre by 0.1 eV, or by 0.3 for an early metal's d and 0.7 for a metal's p."}, "notes": ["Our DFT code projects the states on free atoms' orbitals, made orthogonal by Löwdin's method, and our own script averages over energy, so counts and shares are approximate.", "A shell's centre is the mean energy of the middle 80% of its filled states, over all its element's atoms, and its marks are the means around their 10% and 90% points. Its count includes its share of the bonds, so a formally empty shell has one too.", "Energies are from the valence-band top, and states are counted down to −17 eV. A shell may have gaps between its marks, so its centre is a mean and needn't be a level. Weight in a distant band can pull a mark far out, and the centre too.", "The shares of the highest filled and the lowest empty state are means over any states that are degenerate with them. Those within 0.3 eV can differ, since a flatter band nearby can outweigh that state.", "The rest of the states lies in shells that aren't named, such as most elements' outer s, or in no orbital, as between the atoms. Most metals' empty p shells aren't projected on, so their neighbours' counts and shares take in part of that weight.", "The empty d shell of Ca is projected on for the shares, and not for the counts.", "The d shell of Ca is wide enough to take in part of the neighbours' states, so its weight in the filled states can be too high.", "These states are calculated without spin–orbit coupling, which would split Bi 6p.", "The remaining notes are on the crystal's structure and ground state.", "Without spin–orbit coupling, the gap in r²SCAN+rVV10 of a compound of Pb, Bi or Po can be far wider than the real one, as it is in PbTe and Bi₂Te₃.", "With spin–orbit coupling a gap in r²SCAN+rVV10 is usually too narrow, so it needn't be nearer the real one than the gap without."], "values": {"filled_shells": {"K 3p": {"electrons_per_atom": 6.0, "centre_eV": -11.28, "lower_mark_eV": -11.3, "upper_mark_eV": -11.3}, "Bi 6s": {"electrons_per_atom": 2.0, "centre_eV": -8.53, "lower_mark_eV": -12.6, "upper_mark_eV": -1.1}, "Bi 6p": {"electrons_per_atom": 1.8, "centre_eV": null, "lower_mark_eV": null, "upper_mark_eV": -2.8}, "Cl 3p": {"electrons_per_atom": 5.6, "centre_eV": -1.42, "lower_mark_eV": -2.8, "upper_mark_eV": -0.6}}, "shares_within_0.3_eV_of_the_valence_band_top_percent": {"Cl 3p": 83, "Bi 6s": 15, "Ca 3d": 1, "the rest": 1}, "shares_within_0.3_eV_of_the_conduction_band_bottom_percent": {"Bi 6p": 63, "Cl 3p": 23, "Ca 3d": 1, "the rest": 12}, "shares_of_the_highest_filled_state_percent": {"Cl 3p": 83, "Bi 6s": 15, "Ca 3d": 1, "the rest": 1}, "shares_of_the_lowest_empty_state_percent": {"Bi 6p": 60, "Cl 3p": 21, "the rest": 19}}, "structure": {"cell": {"a": 7.09, "c": 12.901}, "sites": [["K", "2b", 0, 0, 0], ["Ca", "2c", "1/3", "2/3", 0.25], ["Bi", "2d", "2/3", "1/3", 0.25], ["Cl", "12i", 0.0012, 0.3663, 0.6316]], "relaxed_in": "r²SCAN+rVV10", "starting_structure": "a calculated one from the Alexandria database"}, "ground_state": {"method": "r²SCAN+rVV10", "program": "our DFT code", "energy_above_hull_meV_per_atom": 21, "magnetic_order": "none"}, "notes_on_the_results": {"notes": ["Part of Bi 6p lies far down, among the s bands, which pull its lower mark down to −13.7 eV, and can pull its centre too, which comes out at −4.29 eV, so neither is given as a value.", "The highest energy at which K 3p holds most of the states is −11.25 eV, and the next band begins 2.20 eV above that."]}, "run_times": {"this_property": ["Our DFT code, r²SCAN+rVV10 single point with density of states, 2 runs (18 atoms, 48 k-points, 405-point k-mesh for the density of states): 28 to 34 s each on 16 vCPUs (Intel Xeon).", "Of these, the runs added for the analysis of the shells (methods run: r²SCAN+rVV10) used 9.1 vCPU-minutes.", "Of these, the runs added for the analysis of the band edges (methods run: r²SCAN+rVV10) used 7.5 vCPU-minutes.", "A calculation may also rest on runs that weren't added for it."]}}